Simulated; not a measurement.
{"formula": "LiMnAlF6", "space_group": "P-31c", "property": "magnetic ground state among collinear orders", "method": {"name": "r²SCAN+U (U = 1.7 eV on Mn)", "program": "dft", "known_error": "On oxides and halides with a U in our tests, it told rightly whether a magnet has a net moment or is an antiferromagnet in 158 of 184, missed measured ordered moments by 0.3 μB on average, and gave an order to 10 of 11 that really have none. Its competing phases and elements may have used any of our builds. Put on one zero, their energies agreed within 0.13 meV per atom in nine of ten, but about one magnetic run in fifty ended in another state."}, "notes": ["The moments are spins alone, and a site's is that within a sphere whose radius is about 0.4 of its atom's shortest bond.", "In our tests on five chlorides and bromides, the gap in r²SCAN with a U was up to 1.5 eV too narrow. We have tested no fluoride, whose gap may be several eV too narrow."], "caution": "Some of these results are doubtful; see the notes after them.", "structure": {"cell": {"a": 4.921, "c": 9.101}, "sites": [["Li", "2c", "1/3", "2/3", 0.25], ["Mn", "2b", 0, 0, 0], ["Al", "2d", "2/3", "1/3", 0.25], ["F", "12i", 0.0274, 0.366, 0.6379]], "relaxed_in": "r²SCAN+U (U = 1.7 eV on Mn)", "starting_structure": "a calculated one from the Alexandria database"}, "values": {"magnetic_order": "antiferromagnetic", "kind_of_order_is_decided_in_this_method": false, "net_moment_μB_per_formula_unit": 0.0, "site_moments_μB": {"Mn": [4.32, -4.32]}, "list_of_orders": [{"order": "the ground state's order (spins opposed in all of the Mn–Mn pairs at 4.55 Å and none at 4.92 Å)", "energy_meV_per_magnetic_atom": -0.4}, {"order": "spins opposed in half of the Mn–Mn pairs at 4.55 Å and none at 4.92 Å", "energy_meV_per_magnetic_atom": -0.2}, {"order": "spins opposed in none of the Mn–Mn pairs at 4.55 Å and 2/3 at 4.92 Å", "energy_meV_per_magnetic_atom": -0.2}, {"order": "spins opposed in half of the Mn–Mn pairs at 4.55 Å and 2/3 at 4.92 Å", "energy_meV_per_magnetic_atom": -0.2}, {"order": "parallel spins", "energy_meV_per_magnetic_atom": 0}]}, "ground_state": {"method": "r²SCAN+U", "program": "dft", "energy_above_hull_meV_per_atom": 0}, "notes_on_the_results": {"notes": ["By their coarse meshes of k-points, the list's energies can be several meV off.", "The lowest orders that were compared lie within 1 meV per magnetic atom of each other, so in this method the crystal would order only below about 10 K, if at all, unless other pairs of spins couple more strongly.", "The magnetic order is undecided, since the lowest states are too close to rank with confidence. One of them has a net moment of 5.0 μB per formula unit, and the values are for another. Spins are opposed in all of the Mn–Mn pairs at 4.55 Å and in none at 4.92 Å. The spins form alternating (001) layers, 4.6 Å apart.", "This is the lowest state found from seven collinear starts. The list's distances and energies, per Mn, are from rougher runs with fewer k-points, on the structure relaxed from parallel spins. With the full k-points, and relaxed only where that promised a gain, this state lies 0.4 meV per Mn below parallel spins. Relaxing this order promised next to no gain, so its structure is the one to which the parallel start relaxed. The gap depends on the order: in r²SCAN+U and on the same k-points, another state, with a net moment of 5.0 μB per formula unit, has a gap that is 0.49 eV narrower. The list leaves out further states, from −0.1 up."]}}